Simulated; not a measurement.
{"formula": "RbK2LiPb4", "space_group": "Cmcm", "property": "spin–orbit splittings at the band edges", "method": {"name": "r²SCAN with spin–orbit coupling", "program": "dft", "known_error": "In our tests on 11 semiconductors with no atom heavier than tellurium, r²SCAN's split-off energies were typically 5% under the measured ones (in Carrier and Wei, arXiv:cond-mat/0403409), while its gaps are usually too narrow, and its spin splittings have had only one test against measurement (Sakano et al., arXiv:1205.3005)."}, "notes": ["The bands, and so the gap, were made self-consistent with spin–orbit coupling, with no atom moved.", "The crystal has an inversion, which with time reversal keeps every level twofold, so no band's spins are split.", "Coordinates of k are in the reciprocal axes of the conventional cell.", "The remaining notes are on the crystal's structure and ground state.", "Without spin–orbit coupling, the gap in r²SCAN of a compound of Pb, Bi or Po can be far wider than the real one, as it is in PbTe and Bi₂Te₃."], "values": {"r²SCAN_gap_without_the_coupling_eV": 0.4, "r²SCAN_gap_with_the_coupling_eV": 0.49, "valence_top_at": "zone-boundary point k = (0.5, 0.5, 0)", "conduction_bottom_at": "near k = (0, 1, 0.29)", "valence_spin_splitting_meV": 0, "valence_spin_splitting_coefficient_α_eV_Å": 0, "conduction_spin_splitting_meV": 0, "conduction_spin_splitting_coefficient_α_eV_Å": 0}, "structure": {"cell": {"a": 7.062, "b": 16.041, "c": 10.547}, "sites": [["Rb", "4c", 0, 0.2217, 0.25], ["K", "8f", 0, 0.3873, 0.5402], ["Li", "4a", 0, 0, 0], ["Pb", "8f", 0, 0.1701, 0.6056], ["Pb", "8g", 0.2263, 0.9663, 0.25]], "relaxed_in": "r²SCAN", "starting_structure": "a calculated one, made by putting other elements into a structure from the Materials Project or the Crystallography Open Database and relaxing it with the learned potential PET-OMat"}, "ground_state": {"method": "r²SCAN", "program": "dft", "energy_above_hull_meV_per_atom": 0, "magnetic_order": "none"}, "notes_on_the_results": {"notes": ["Without the coupling, neither edge is a threefold level that lies clear of the other bands, so no split-off energy is given."]}, "run_times": {"this_property": ["r²SCAN+SOC single point with band energies (16 atoms, 24 k-points, with a search for the band edges over many further k-points): 16 s on 16 vCPUs (AMD EPYC)."]}}